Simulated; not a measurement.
{"defect": "a vacancy of O", "place": "2.0 Å from the electrode's outer plane at interface 1", "stack": "amorphous SiO₂ between Ru(0001) electrodes with 1.1 more O per nm²", "series": ["A vacancy of O, in a stack of amorphous SiO₂ between Ru(0001) electrodes with 1.1 more O per nm², by its depth", "A vacancy of O at the interface, for amorphous SiO₂ between electrodes, by the electrode"], "model": "The clean cell has 185 atoms and an area of 95 Å², with sides of 9.8 and 9.8 Å. It repeats the electrode and the oxide with no vacuum, so it's a shorted capacitor with two interfaces, whose outer planes of metal are 21.1 Å apart. The electrode is 5 atomic planes of hcp Ru(0001). It has r²SCAN's lattice. The oxide has 1 O atom beyond its formula for each interface. The learned potential PET-MAD melted the oxide and cooled it over 19 ps to its bulk's density, with springs that kept the electrode whole, the silica fully bonded and the layers from mixing. r²SCAN took the lowest of 2 such stacks, tried 14 local disturbances on it (none of the last round lowered it by over 0.06 eV), and relaxed its atoms and period. A later switch of two bonds lowered it by 0.7 eV, and is included. It is one model, and a real interface has many structures. A barrier comes from a straight line through the oxide's inner potentials, extended towards the metal, though in a glass they can bend. ", "method": "Plane-wave PAW DFT, with waves that fade out about a cutoff of 510 eV and end at 561, a shifted 2×2×1 k-mesh and 0.2 eV of Gaussian smearing, extrapolated to none. The meta-GGA r²SCAN relaxed all the atoms. The screened hybrid HSE06, the meta-GGA LAK and the GGA PBEsol are single points on its structures. Each functional's last run had a search for lower electronic states, and a free spin unless a note says otherwise. A hybrid gives the oxide the widest gap of these, and is the least suited to the metal. The learned potential PET-MAD relaxed 11 starts at this site. r²SCAN relaxed 3 of the resulting forms. Before r²SCAN's lowest form was chosen, another learned potential relaxed 64 distortions of the best so far, which gave no new form to try. The lattice is the clean stack's. Every formation energy includes r²SCAN's step to a 4×4×1 mesh, which is −0.04 eV. The oxide's band edges are its bulk's in the same functional, lined up by the potential at its inner atoms. A glass's lie in the tails of its bands. The cell is neutral, so any charge on the defect comes from the electrodes, whose Fermi level sets it. Every value is for this cell's 10.5 × 10¹³ defects per cm², with no correction to a lone defect. Inside the oxide that density favours smaller charges, lowers a positive defect's levels and raises a negative one's. No value has vibrations or temperature.", "known_errors": "Against 10 measured barriers for electrons, in stacks with stoichiometric interfaces, HSE06 was 1.34 eV off on average (42% of their size), mostly too low. That failed our check, as it did no better between like cases than predicting no change. Against 8 measured barriers for electrons, in stacks with oxidised interfaces, HSE06 was 0.80 eV off on average (25% of their size), mostly too low. That failed our check, as it did no better between like cases than predicting no change. A defect's shift of the barrier had the measured sign in 9 of 9 cases in HSE06, as a median over sites, though 7 of those medians were under 0.1 eV. No formation energy or size of a shift was checked. Where this model's barriers differ from a real gate's, a defect inside the oxide can take another charge there, and its energy differs by about its charge times that. In r²SCAN, doubling the cell's area (at one k-point) lowered the formation energies of charged defects inside the oxide by 0.07 to 0.21 eV in HfO₂ (four cases, averaging 3.5% of their mean size) and by 0.4 to 0.5 eV in SiO₂ (three, 23%). It moved two in amorphous Al₂O₃ by −0.1 and +0.7 eV, the second of which had rebuilt the small cell's glass, and two at an interface by up to 0.06 eV. A harder search, from other random starts, agreed within 0.02 eV in 22 of 23 sampled cases, and lowered one O vacancy in a glass by 1.4 eV (23%). Both used only PET-MAD. Further starts from another learned potential lowered 5 of 50 cases by over 0.1 eV, by a median of 0.4 eV (19%) and up to 4.8, and the method says whether this case had those. No search annealed, so a lower form can still be missed, above all in a glass.", "notes": ["With a free spin HSE06 makes a false magnet of this electrode (0.32 μB on its average atom), so its values here have no spin."], "conventions": "A formation energy exchanges atoms with O₂ molecules. Edges and peaks count from the Fermi level, and the near atoms' places from the defect, with z rising through the oxide from interface 1 to 2. The barrier runs from the Fermi level to the oxide's conduction edge. The bands' shift fades towards a far electrode because the two are shorted. The barrier's shift follows that of the bands back to the nearer interface, and a positive one raises the electrode's effective work function. A peak is one in the density of Kohn–Sham states on the oxide's atoms near the defect, between −5 and +2.8 eV, and isn't a charge transition level. An orbital of both spins that lay wholly on those atoms would count as two states. The energy of moving this site's O atom elsewhere is the vacancy's formation energy plus that of the O in its new place, in a separate cell with r²SCAN's structure, so the two don't interact. A negative scavenging energy means that the electrode's interior would take it. An O that is added at the interface often takes another's site and pushes that one along it or into the oxide, so its energy depends on this model's structure.", "the_site_in_the_clean_stack_in_r²SCAN": [{"atom": "O181", "bonds_angstrom": ["Si 1.61", "Ru 1.99"], "bader_charge": -1.39}], "formation_energy_eV": {"HSE06": 3.54, "LAK": 3.51, "r²SCAN": 3.68, "PBEsol": 3.42}, "scavenging_energies_eV": {"between the electrode's inner atoms": {"HSE06": 4.7, "LAK": 4.38, "r²SCAN": 4.63, "PBEsol": 4.35}}, "moving_its_O_to_the_nearer_interface_eV": {"HSE06": 0.39, "LAK": 0.44, "r²SCAN": 0.47, "PBEsol": 0.15}, "electron_barrier_of_the_clean_interface_eV": {"HSE06": 3.34, "LAK": 2.76, "r²SCAN": 3.07, "PBEsol": 2.79}, "shift_of_that_barrier_eV": {"HSE06": 0.09, "LAK": 0.08, "r²SCAN": 0.09, "PBEsol": 0.11}, "agreement_of_the_functionals": {"formation_energy": "the same sign in all, with a spread of 0.26 eV, or 7% of its mean size", "shift_of_the_barrier": "the same sign in all, with a spread of 0.03 eV, or 32% of its mean size"}, "relaxed_structure": {"r²SCAN": {"bonds_angstrom": {"Si127": {"O184": 1.66, "O139": 1.67, "O165": 1.68, "Ru71": 2.51}, "Ru71": {"Si127": 2.51, "Ru72": 2.68, "Ru57": 2.68, "Ru74": 2.69, "Ru58": 2.7, "Ru54": 2.7, "Ru75": 2.71, "Ru68": 2.71, "Ru70": 2.75, "Ru67": 2.75}}, "distances_across_the_vacancy_angstrom": {"Si127–Ru71": {"now": 2.51, "clean": 3.13}}, "new_bonds_between_host_atoms_angstrom": {"Ru71–Si127": 2.51}, "largest_move_of_a_host_atom_angstrom": {"within 5 Å": 0.39, "beyond": 0.3}, "near_atoms_angstrom": {"Si127": [0.0, 1.36, 0.41], "Ru71": [0.18, 0.1, -1.76], "O184": [-1.23, 1.26, 1.53], "O139": [1.43, 1.41, 1.26], "O165": [-0.3, 2.88, -0.25], "Ru75": [-2.44, -0.55, -1.89], "Ru72": [-0.52, -2.48, -1.89], "Ru74": [-1.63, 2.09, -1.89], "Ru68": [2.07, -1.84, -1.89], "Ru70": [0.94, 2.74, -1.93], "Ru67": [2.85, 0.76, -1.89], "Si122": [2.35, 1.45, 2.59], "Si104": [-2.35, 1.94, 2.47], "Ru58": [-0.93, -0.98, -3.97], "Ru57": [-0.17, 1.59, -3.96], "O86": [1.31, 1.4, 3.84], "Ru54": [1.69, -0.33, -3.95]}}}, "electrons": {"HSE06": {"oxide_edges_nearest_the_defect_in_the_clean_stack_eV": {"valence": -4.13, "conduction": 3.34}, "those_edges_as_the_layer_of_defects_shifts_them_eV": {"valence": -4.04, "conduction": 3.43}, "peaks_that_it_adds_in_that_gap": "none found", "bader_electrons_gained_by_the_electrode": 0.56, "bader_charges": {"Si127": 2.46, "Ru71": -0.21}, "their_changes_from_the_clean_stack": {"Si127": -0.86, "Ru71": -0.49}, "shift_of_the_oxide's_bands_eV_by_distance_from_that_interface": {"6 Å": 0.09, "8 Å": 0.08, "11 Å": 0.08, "14 Å": 0.07, "17 Å": 0.06}}, "LAK": {"oxide_edges_nearest_the_defect_in_the_clean_stack_eV": {"valence": -3.46, "conduction": 2.76}, "those_edges_as_the_layer_of_defects_shifts_them_eV": {"valence": -3.38, "conduction": 2.84}, "peaks_that_it_adds_in_that_gap": [{"eV": -2.78, "state": "filled", "states_on_the_near_atoms": 0.4, "mostly_on": ["Si127", "O165", "O139", "O184"]}], "bader_electrons_gained_by_the_electrode": 0.53, "bader_charges": {"Si127": 2.43, "Ru71": -0.16}, "their_changes_from_the_clean_stack": {"Si127": -0.94, "Ru71": -0.46}, "spin_on_the_near_atoms_muB": 0.0, "shift_of_the_oxide's_bands_eV_by_distance_from_that_interface": {"6 Å": 0.08, "8 Å": 0.07, "11 Å": 0.08, "14 Å": 0.07, "17 Å": 0.06}}, "r²SCAN": {"oxide_edges_nearest_the_defect_in_the_clean_stack_eV": {"valence": -3.29, "conduction": 3.07}, "those_edges_as_the_layer_of_defects_shifts_them_eV": {"valence": -3.2, "conduction": 3.16}, "peaks_that_it_adds_in_that_gap": [{"eV": -2.68, "state": "filled", "states_on_the_near_atoms": 0.4, "mostly_on": ["Si127", "O165", "O139", "O184"]}], "bader_electrons_gained_by_the_electrode": 0.55, "bader_charges": {"Si127": 2.45, "Ru71": -0.2}, "their_changes_from_the_clean_stack": {"Si127": -0.89, "Ru71": -0.48}, "spin_on_the_near_atoms_muB": 0.0, "shift_of_the_oxide's_bands_eV_by_distance_from_that_interface": {"6 Å": 0.09, "8 Å": 0.08, "11 Å": 0.08, "14 Å": 0.07, "17 Å": 0.06}}, "PBEsol": {"oxide_edges_nearest_the_defect_in_the_clean_stack_eV": {"valence": -2.84, "conduction": 2.79}, "those_edges_as_the_layer_of_defects_shifts_them_eV": {"valence": -2.74, "conduction": 2.89}, "peaks_that_it_adds_in_that_gap": "none found", "bader_electrons_gained_by_the_electrode": 0.52, "bader_charges": {"Si127": 2.4, "Ru71": -0.2}, "their_changes_from_the_clean_stack": {"Si127": -0.85, "Ru71": -0.46}, "spin_on_the_near_atoms_muB": 0.0, "shift_of_the_oxide's_bands_eV_by_distance_from_that_interface": {"6 Å": 0.1, "8 Å": 0.1, "11 Å": 0.09, "14 Å": 0.07, "17 Å": 0.06}}}, "run_times": ["search of the defect's forms with the learned potential PET-MAD, 3 runs (184 to 186 atoms): 225 to 245 s each on 16 vCPUs (AMD EPYC).", "relaxation with r²SCAN, 22 runs (184 to 186 atoms): 111 to 402 s each on 16 vCPUs (AMD EPYC, Intel Xeon).", "single point with r²SCAN, 8 runs (184 to 186 atoms): 194 to 1,027 s each on 16 vCPUs (AMD EPYC).", "relaxations with a learned potential, and not DFT, 3 runs (184 to 186 atoms): 6 to 12 s each on one shared H100.", "single point with HSE06, 3 runs (184 to 186 atoms): 44 to 1,002 s each on one H200.", "single point with HSE06, 2 runs (185 to 186 atoms): 47 s each on one H100.", "single point with LAK, 4 runs (184 to 186 atoms): 730 to 2,244 s each on 16 vCPUs (AMD EPYC, Intel Xeon).", "single point with PBEsol, 4 runs (184 to 186 atoms): 274 to 635 s each on 16 vCPUs (AMD EPYC).", "survey of an interstitial's places with the learned potential PET-MAD, 2 runs (186 atoms): 44 to 65 s each on 16 vCPUs (AMD EPYC, Intel Xeon)."]}